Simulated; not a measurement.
{"formula": "Er4OsBr4", "space_group": "C2/c", "property": "refractive index and optical absorption", "method": {"name": "r²SCAN+rVV10 by independent particles, moved to HSE06's gap, without excitons, local fields, phonons or spin–orbit coupling", "program": "our DFT code", "known_error": "We have no test with 4f electrons held in the core, and in our tests on 54 other crystals with direct gaps over 1.2 eV, it missed the refractive index measured below the gap by 3% on average."}, "notes": ["If p, d or f levels of Os form a band edge, spin–orbit coupling mixes them, which can brighten a weak or forbidden transition, though not one that parity forbids. The 4f electrons of Er are held in the core, so every transition from or to them is missing, and the real crystal can absorb light below these onsets.", "The onsets share the error of HSE06's gap. In our tests on 13 compounds of Ru, Rh or Os without moments, to which it gave under 2.3 eV, HSE06's gap was always wider than the measured one, by 0.35 eV on average.", "Coordinates of k are in the reciprocal axes of the conventional cell.", "The remaining notes are on the crystal's structure and ground state.", "Er is calculated as trivalent, with its 4f electrons held in the core, so their moment and levels are left out. Its PAW file is pslibrary's, regenerated with an added f projector that was set by agreement with VASP.", "With spin–orbit coupling a gap in r²SCAN+rVV10 is usually too narrow, so it needn't be nearer the real one than the gap without.", "The ground state's values with spin–orbit coupling are our DFT code's without it, plus the changes that VASP finds in r²SCAN, since our DFT code can't add it with our PAW files that hold 4f electrons in the core."], "caution": "Some of these results are doubtful; see the notes after them.", "structure": {"cell": {"a": 12.355, "b": 12.25, "c": 6.475, "beta": 90.95}, "sites": [["Er", "8f", 0.0762, 0.1753, 0.49], ["Er", "8f", 0.1743, 0.0761, 0.0102], ["Os", "4e", 0, 0.9942, 0.25], ["Br", "8f", 0.1184, 0.3045, 0.0938], ["Br", "8f", 0.1926, 0.3884, 0.5956]], "relaxed_in": "r²SCAN+rVV10", "starting_structure": "a calculated one from the Materials Project"}, "values": {"refractive_index_at_long_wavelengths": 2.85, "electronic_permittivity": 8.11, "refractive_index_at_589_nm": 3.35, "refractive_index_at_589_nm_by_polarisation": {"along b": 3.13, "at 22° from a": 3.37, "at 21° from c": 3.56}, "birefringence_at_long_wavelengths": 0.075, "birefringence_at_589_nm": 0.429, "abbe_number": null, "onset_of_direct_absorption_at_1_per_μm_eV": 1.54, "onset_above_band_gap_eV": 0.21, "onset_of_direct_absorption_at_10_per_μm_eV": 2.03, "direct_absorption_at_589_nm_per_μm": 12, "efficiency_of_an_ideal_solar_cell_0.5_μm_thick_by_direct_absorption_percent": 27.6}, "ground_state": {"method": "r²SCAN+rVV10", "program": "our DFT code", "energy_above_hull_meV_per_atom": 0, "magnetic_order_without_4f_moments": "none"}, "notes_on_the_results": {"notes": ["Every transition is moved up by 0.40 eV, which makes the least direct gap 1.35 eV, as in HSE06. That is also its band gap, to within 0.02 eV.", "The transition across r²SCAN+rVV10's least direct gap, at a point near k = (0.55, 0, 0), is forbidden or nearly so: its Kane energy 2|p|²/m is under 0.01 eV. The first transition at that point whose mean Kane energy is 1 eV or more lies 1.51 eV higher.", "The polarisations' onsets lie close together: their spread, from where one reaches 1 per μm to where all do, is 0.05 eV.", "Up to 8 eV, the mean ε₂, smoothed by 0.1 eV, has peaks of 8.0 at 2.7 eV and 8.3 at 4.1 eV.", "Light of 589 nm lies above the direct gap, so the index there is the real part of a complex one, which we haven't tested and which can change fast with the wavelength. The mean index rises by 0.0329 from 656 to 486 nm, for an Abbe number of 71.4, which doesn't count, since the crystal absorbs at or near those wavelengths.", "Sunlight (AM1.5G) offers 35.3 mA/cm² above the band gap of 1.33 eV, of which a film 500 nm thick on a mirror, with no reflection at its front, absorbs 29.3. With only the radiative loss of a perfect absorber with that gap, a film's efficiency would be 27.6%.", "Spin–orbit coupling, which is left out, narrows the least direct gap by an estimated 0.14 eV, and may move the onsets by as much.", "The remaining notes are on the crystal's structure and ground state.", "The ground state's band edges weren't searched for again with spin–orbit coupling, so its gap with that may be too wide.", "At its size, the gap in r²SCAN+rVV10 is typically 20 to 40% too narrow, by our tests, and can be under half the real one."]}, "run_times": {"this_property": ["Our DFT code, HSE06 single point with band energies (18 atoms, 36 k-points, bands at 8 k-points): 7.7 min on 32 vCPUs (Intel Xeon).", "Our DFT code, HSE06 single point (18 atoms, 36 k-points): 4.5 min on 32 vCPUs (Intel Xeon).", "Our DFT code, r²SCAN+rVV10 single point with independent-particle optics (18 atoms, 64 k-points, 226 bands, k·p interpolation between the k-points): 83 s on 16 vCPUs (Intel Xeon).", "Our DFT code, r²SCAN+rVV10 single point with independent-particle optics (18 atoms, 64 k-points, 1 k-point for the optics, 78 empty bands): 22 s on 16 vCPUs (AMD EPYC).", "Together these used 7.0 vCPU-hours."]}}